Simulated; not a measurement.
{"formula": "TbMoO4F", "space_group": "P2_1/c", "property": "surface energy and band edges", "of": {"face": "(1 0 -2)", "termination": "O, with F at 0.93 Å and 2 O at 1.42 Å beneath it as cut"}, "method": {"name": "r²SCAN on a slab, with HSE06 for the band edges that are marked so", "program": "our DFT code", "known_error": "In our tests on ten faces, ionisation energies were on average 0.4 eV off in HSE06 and 0.8 in r²SCAN, and up to 1.1 and 1.7 too low (MgO), and seven faces' affinities 0.3 and 0.4 eV off on average, and up to 0.9 and 1.2; the surface energy is untested."}, "notes": ["The band edges are the crystal's own, and leave out the face's states in the gap.", "The cut isn't flat, but goes round some atoms.", "The cut breaks 9.8 Tb–O (2.36 to 2.42 Å) and 3.3 Tb–F (2.23 Å) bonds per nm², for the two new faces together.", "The band edges leave out the 4f levels of Tb, which may really lie in the gap and set the ionisation energy or the affinity.", "The slab is bare and stoichiometric. A learned potential (PET-OMat) chose its cut and starting positions, from which r²SCAN relaxed it, with its middle held. A reconstruction may have been missed.", "The remaining notes are on the crystal's structure and ground state.", "Tb is calculated as trivalent, with its 4f electrons held in the core, so their moment and levels are left out. Its PAW file is pslibrary's, regenerated with an added f projector that was set by agreement with VASP.", "Tb's filled 4f level can really lie above the anions' bands, and narrow the gap greatly.", "The gap in r²SCAN is usually too narrow, unless a real 4f level lies inside it."], "caution": "Some of these results are doubtful; see the notes after them.", "values": {"surface_energy_J_per_m2": 0.47, "ionisation_energy_eV": 8.11, "electron_affinity_eV": 3.92, "ionisation_energy_hse06_eV": 8.88, "electron_affinity_hse06_eV": 3.6, "gap_at_face_eV": 3.98, "filled_surface_states_above_valence_top_eV": 0.21, "tensile_surface_stress_averaged_over_directions_N_per_m": 1.3, "outer_atoms_move_out_from_slab_middle_A": {"O": -0.53}}, "structure": {"cell": {"a": 5.217, "b": 12.321, "c": 6.674, "beta": 113.07}, "sites": [["Tb", "4e", 0.1386, 0.0516, 0.3], ["Mo", "4e", 0.422, 0.1432, 0.8706], ["O", "4e", 0.1931, 0.0657, 0.9614], ["O", "4e", 0.264, 0.6535, 0.4079], ["O", "4e", 0.3079, 0.2242, 0.2935], ["O", "4e", 0.495, 0.0693, 0.6644], ["F", "4e", 0.0453, 0.5987, 0.9622]], "relaxed_in": "r²SCAN", "starting_structure": "a calculated one from the Materials Project", "slab": {"atoms": 168, "thickness_A": 19.3, "surface_cell": {"a": 9.94, "b": 12.32, "gamma": 90.0}}}, "ground_state": {"method": "r²SCAN", "program": "our DFT code", "energy_above_hull_meV_per_atom": 0, "magnetic_order_without_4f_moments": "none"}, "notes_on_the_results": {"notes": ["Relaxing forms new Tb–F bonds of 2.23 Å in place of severed ones.", "It moves F atoms by up to 2.5 Å, so the values are of a face that has rearranged, and may no longer end as it was cut."]}, "run_times": {"this_property": ["The learned potential PET-OMat, first guess at the structure, which DFT may not use (28 atoms): 10 s on 4 vCPUs (AMD EPYC).", "The learned potential PET-OMat, screening and relaxations of candidate slabs, 4 runs: from 1.7 min (at most 128 atoms, 1 face) to 11 min (at most 128 atoms, 12 faces) on 16 vCPUs (Intel Xeon), summing to 23 min.", "Our DFT code, r²SCAN relaxation in a fixed cell, 6 runs (cell with vacuum): from 18 s (28 atoms, 12 k-points, 6 steps) to 3.4 min (168 atoms, 4 k-points, 7 steps) on 16 vCPUs, summing to 8.0 min.", "Our DFT code, r²SCAN single point, 7 runs (cell with vacuum): from 16 s (56 atoms, 3 k-points) to 3.7 min (168 atoms, 6 k-points) on 16 vCPUs, summing to 7.8 min.", "Our DFT code, r²SCAN single point, 5 runs (28 atoms): from 29 s (12 k-points, cell with vacuum) to 51 s (48 k-points) on 4 vCPUs (Intel Xeon), summing to 3.2 min.", "Our DFT code, r²SCAN single point with band energies, 3 runs (cell with vacuum): from 71 s (56 atoms, 12 k-points, bands at 29 k-points) to 4.0 min (168 atoms, 6 k-points, bands at 12 k-points) on 16 vCPUs (Intel Xeon), summing to 6.5 min.", "Our DFT code, r²SCAN single point with band energies, 2 runs (28 atoms, bands at 1 k-point): 16 s (12 k-points) and 37 s (24 k-points) on 4 vCPUs (Intel Xeon).", "Our DFT code, HSE06 single point with band energies (28 atoms, 12 k-points, bands at 3 k-points): 76 s on 16 vCPUs (AMD EPYC).", "Our DFT code, HSE06 single point (112 atoms, 2 k-points, cell with vacuum): 51 min on 32 vCPUs (Intel Xeon).", "Our DFT code, HSE06 single point, 2 runs (cell with vacuum): 7.1 min (28 atoms, 6 k-points) and 21 min (56 atoms, 3 k-points) on 16 vCPUs (Intel Xeon).", "Together these used 47 vCPU-hours.", "These runs were for 3 cuts of its faces together."]}}